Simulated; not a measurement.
{"formula": "Cu3O2(AsF6)", "space_group": "C2/m", "property": "band gap", "method": {"name": "HSE06, without phonons or spin–orbit coupling", "program": "dft", "known_error": "In our tests on nine magnetic oxides of copper, HSE06's gap was always wider than the measured one, by 1.4 eV on average."}, "notes": ["The least direct gap is taken within one spin.", "Coordinates of k are in the reciprocal axes of the conventional cell.", "The remaining notes are on the crystal's structure and ground state.", "r²SCAN binds monovalent Cu in oxides too weakly against divalent Cu and the metal, by about 0.1 eV for each Cu atom in our test against measurement. So it makes Cu₂O unstable against CuO and Cu, though the real one is stable.", "Without a U, r²SCAN+rVV10 can turn an insulating oxide or halide with moments into a metal.", "r²SCAN+rVV10 can give a metal moments that are too large, or that the real one lacks, and can choose the wrong order."], "caution": "The crystal's structure or ground state is in some doubt; see the notes after the results.", "structure": {"cell": {"a": 10.561, "b": 6.107, "c": 5.088, "beta": 91.48}, "sites": [["Cu", "2a", 0, 0, 0], ["Cu", "4e", 0.25, 0.25, 0], ["As", "2d", 0, 0.5, 0.5], ["O", "4i", 0.1642, 0, 0.9465], ["F", "4i", 0.4138, 0, 0.1999], ["F", "8j", 0.1001, 0.2985, 0.3813]], "relaxed_in": "r²SCAN+rVV10", "starting_structure": "a calculated one from the Alexandria database"}, "values": {"band_gap_eV": 0.41, "gap_type": "indirect", "valence_top_at": "zone-boundary point k = (0.5, 0.5, −0.5)", "conduction_bottom_at": "zone-boundary point k = (0.5, 0.5, 0)", "least_direct_gap_eV": 0.46, "least_direct_gap_at": "zone-boundary point k = (0.5, 0.5, 0)", "sizes_of_the_largest_moments_within_atomic_spheres_μB": {"Cu": 0.61}}, "ground_state": {"method": "r²SCAN+rVV10", "program": "dft", "energy_above_hull_meV_per_atom": 166, "band_gap_eV": 0.0, "magnetic_order": "ferromagnetic", "kind_of_order_is_decided_in_this_method": false}, "notes_on_the_results": {"notes": ["Both edges belong to the minority spin.", "The remaining notes are on the crystal's structure and ground state.", "The magnetic order is undecided, since the lowest states are too close to rank with confidence."]}, "run_times": {"this_property": ["HSE06 single point with band energies, 3 runs (12 atoms, 90 k-points, spin-polarised): from 65 s to 89 s (both of those: bands at 8 k-points) on 16 vCPUs (AMD EPYC), summing to 3.6 min.", "PBEsol+U single point, 2 runs (12 atoms, 18 k-points, spin-polarised): 7 s each on 4 vCPUs (AMD EPYC).", "PBEsol+U search for the lowest filling of the orbitals (12 atoms, 18 k-points, spin-polarised, light settings): 32 s on 4 vCPUs (AMD EPYC).", "Together these used 61 vCPU-minutes."]}}